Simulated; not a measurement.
{"formula": "KFeBr3", "space_group": "Pnma", "property": "band gap", "method": {"name": "HSE06, without phonons or spin–orbit coupling", "program": "dft", "known_error": "In our tests on 44 magnetic insulators of 3d metals, HSE06 missed the measured gap, mostly an edge of absorption, by 0.7 eV on average, and was usually too wide."}, "notes": ["HSE06's band edges were sought on its k-mesh, at points where the ground state's bands lie at or near their edges, and where its own levels pointed to a narrower gap. So a place that symmetry doesn't fix is usually taken from those bands, and is only rough.", "Excitations within a partly filled d shell can absorb light far below this gap.", "Coordinates of k are in the reciprocal axes of the conventional cell.", "The remaining notes are on the crystal's structure and ground state.", "r²SCAN+U+rVV10 can choose the wrong magnetic order, or give one to a crystal that really has none."], "values": {"band_gap_eV": 3.77, "gap_type": "indirect", "valence_top_at": "near k = (0.5, 0.21, 0.42)", "conduction_bottom_at": "zone-boundary point k = (0, 0.5, 0)", "least_direct_gap_eV": 3.87, "least_direct_gap_at": "near k = (0.5, 0.21, 0.42)", "sizes_of_the_largest_moments_within_atomic_spheres_μB": {"Fe": 3.61}}, "measured": ["Measured: ordered moment 3.7 μB (for Fe, neutron diffraction)."], "structure": {"cell": {"a": 9.162, "b": 4.026, "c": 14.761}, "sites": [["K", "4c", 0.0624, 0.25, 0.1727], ["Fe", "4c", 0.3367, 0.25, 0.9472], ["Br", "4c", 0.222, 0.25, 0.792], ["Br", "4c", 0.3277, 0.25, 0.5071], ["Br", "4c", 0.4765, 0.25, 0.102]], "relaxed_in": "r²SCAN+U+rVV10 (U = 2.5 eV on Fe)", "starting_structure": "a calculated one from the Materials Project"}, "ground_state": {"method": "r²SCAN+U+rVV10", "program": "dft", "energy_above_hull_meV_per_atom": 0, "band_gap_eV": 3.26, "magnetic_order": "antiferromagnetic"}, "run_times": {"this_property": ["HSE06 single point with band energies (20 atoms, 12 k-points, bands at 6 k-points, spin-polarised): 2.1 min on 16 vCPUs (AMD EPYC)."]}}